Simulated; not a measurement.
{"formula": "PbHfF6", "space_group": "Cmme", "property": "band gap under pressure", "method": {"name": "r²SCAN, from cells of slightly less and more volume with the shape and atoms relaxed, at 0 K", "program": "dft", "known_error": "In our tests of r²SCAN on nine mostly stiff crystals without moments, the gap's dE/d ln V was on average 1.0 eV from the measured one and its dE/dP 7 meV per GPa, though a soft crystal's error per GPa can be many times that."}, "notes": ["The slopes leave out spin–orbit coupling, which can change them.", "The remaining notes are on the crystal's structure and ground state.", "The gap of a halide in r²SCAN is typically 25 to 35% too narrow, by our tests.", "With spin–orbit coupling a gap in r²SCAN is usually too narrow, so it needn't be nearer the real one than the gap without."], "caution": "Some of these results are doubtful; see the notes after them.", "structure": {"cell": {"a": 7.497, "b": 11.19, "c": 5.331}, "sites": [["Pb", "4g", 0, 0.25, 0.4684], ["Hf", "4a", 0.25, 0, 0], ["F", "8m", 0, 0.0698, 0.16], ["F", "16o", 0.1874, 0.1276, 0.7448]], "relaxed_in": "r²SCAN", "starting_structure": "a guess, made by putting other elements into another crystal's structure, and relaxing or resizing it with learned potentials"}, "values": {"gap_slope_with_pressure_meV_per_GPa": 52.8, "gap_slope_with_log_volume_eV": -3.99, "least_direct_gap_slope_with_log_volume_eV": -3.99, "hydrostatic_bulk_modulus_GPa": 75.6}, "ground_state": {"method": "r²SCAN", "program": "dft", "energy_above_hull_meV_per_atom": 0, "band_gap_eV": 5.71, "band_gap_with_spin_orbit_eV": 5.12, "magnetic_order": "none"}, "notes_on_the_results": {"notes": ["With 2% less and more volume (steps of 0.02 in ln V), and the shape and atoms relaxed, the pressure changes by +1.48 and −1.54 GPa, which is a bulk modulus of 75.6 GPa. Each 1% of volume changes a by 0.27%, b by −0.10% and c by 0.83%.", "The r²SCAN gap changes by +82 meV when squeezed and by −77 meV when stretched, so dE/d ln V is −3.99 eV and dE/dP is 52.8 meV per GPa.", "The gap stays direct, so the least direct gap has nearly the same slope.", "Its elastic constants didn't settle whether the structure is mechanically stable, and these results are for it with its symmetry kept."]}, "run_times": {"this_property": ["r²SCAN relaxation in a fixed cell, 8 runs (16 atoms, 192 k-points): from 8 s to 34 s (both of those: 4 steps) on 16 vCPUs, summing to 2.6 min.", "r²SCAN single point with band energies, 3 runs (16 atoms, bands at 46 k-points): from 8 s (54 k-points) to 8 s (48 k-points) on 4 vCPUs (AMD EPYC), summing to 24 s.", "Together these used 43 vCPU-minutes."]}}